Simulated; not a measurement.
{"formula": "ZnAs", "space_group": "Imm2", "property": "plasma frequency and Fermi velocity", "method": {"name": "r²SCAN", "program": "The DFT code and BoltzTraP2 26.3.1", "known_error": "In our tests on 28 metals, its plasma frequencies missed the measured ones by 13% in the median and were mostly too high, most of all in the magnets Fe and FeSn, at 1.7 and 2.6 times the measured."}, "notes": ["BoltzTraP2 interpolated the bands from 911 irreducible k-points. The sums over the Fermi surface are at 300 K, without spin–orbit coupling. The plasma frequency is Drude's, unscreened. All electrons are taken to have one mean free path λ, which isn't calculated. Correlations that make electrons heavier are left out."], "structure": {"cell": {"a": 2.93, "b": 4.152, "c": 6.691}, "sites": [["Zn", "2a", 0, 0, 0], ["As", "2b", 0, 0.5, 0.1904]], "relaxed_in": "r²SCAN", "starting_structure": "a calculated one from the Alexandria database"}, "values": {"plasma_frequency_eV": 5.61, "rms_fermi_velocity_1e5_m_per_s": 9.78, "resistivity_times_mean_free_path_1e-16_ohm_m2": 18.3, "lowest_plasma_frequency_eV": 1.75, "highest_plasma_frequency_eV": 8.99, "resistivity_times_mean_free_path_along_best_axis_1e-16_ohm_m2": 8.63, "resistivity_times_mean_free_path_along_worst_axis_1e-16_ohm_m2": 88.4}, "ground_state": {"method": "r²SCAN", "program": "dft", "energy_above_hull_meV_per_atom": 88, "magnetic_order": "none"}, "notes_on_the_results": {"notes": ["The plasma frequency is 8.99 eV along a, 3.22 along b and 1.75 along c, with a root mean square of 5.61. On their own k-mesh, these sums have 0.26 states per eV and atom at the Fermi level.", "The resistivity times λ is 8.63 × 10⁻¹⁶ Ω m² along a, 27.2 along b and 88.4 along c, with a harmonic mean of 18.3.", "The remaining notes are on the crystal's structure and ground state.", "Another structure of this formula, a measured one (COD 4340532) in space group Pbca, lies 65 meV per atom below the crystal."]}, "run_times": {"this_property": ["r²SCAN single point with band energies, 3 runs (2 atoms, 1,080 k-points): from 11 s (bands at 320 k-points) to 15 s (bands at 911 k-points) on 4 vCPUs (Intel Xeon), summing to 39 s.", "BoltzTraP2, band interpolation and Boltzmann transport, 2 runs (2 atoms, 3 bands): 6 s (298 irreducible k-points) and 7 s (911 irreducible k-points) on 4 vCPUs (AMD EPYC).", "Together these used 3.5 vCPU-minutes."]}}